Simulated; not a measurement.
{"formula": "V6RhAu", "space_group": "Pm-3", "property": "a calculation that gave no result", "of": {"calculation": "the spins' linear response", "settings": {"transition": "Néel", "functional": "r2SCAN"}}, "method": {"name": "the spins' linear response, for the crystal as relaxed in r²SCAN", "program": "dft"}, "notes": ["The remaining notes are on the crystal's structure and ground state.", "r²SCAN can give a metal moments that are too large, or that the real one lacks, and can choose the wrong order."], "structure": {"cell": {"a": 4.805}, "sites": [["V", "6f", 0.2443, 0, 0.5], ["Rh", "1a", 0, 0, 0], ["Au", "1b", 0.5, 0.5, 0.5]], "relaxed_in": "r²SCAN", "starting_structure": "a calculated one, made by putting other elements into a structure from the Materials Project or the Crystallography Open Database and relaxing it with the learned potential PET-OMat"}, "ground_state": {"method": "r²SCAN", "program": "dft", "energy_above_hull_meV_per_atom": 24, "magnetic_order": "antiferromagnetic"}, "notes_on_the_results": {"notes": ["The calculation in r²SCAN gave no ordering temperature. The response couldn't be completed, as happens where a moment dies on the finer mesh or the state is unstable, so there are no values."]}, "run_times": {"this_calculation": ["r²SCAN single point (8 atoms, 128 k-points, spin-polarised, light settings): 10 s on 4 vCPUs (AMD EPYC).", "r²SCAN single point with exchange couplings, stopped by an error (8 atoms, 864 k-points, spin-polarised): 5.8 min on 16 vCPUs (AMD EPYC).", "Together these used 93 vCPU-minutes."]}}